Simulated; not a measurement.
{"series": "Cl, at the dangling bond that H106 leaves in a stack of SiO₂ on relaxed Si₀.₇₅Ge₀.₂₅(001), and in stacks of the same bonding, by the channel's share of Ge", "what_changes": "the channel's share of Ge", "about": "These values are gathered from the members' own records, and the series may have further members that aren't given here. A pair of members is compared in the methods that have both. The methods disagree on it if two put it in opposite orders, each by more than any stated margin, and it's otherwise too close to tell if one is within that margin. Signs are counted likewise. A percentage is null where the mean size is within the margin. Agreement between methods doesn't show that they're right.", "quantities": [{"quantity": "the binding energy against the free atoms or radicals, in eV, with the Fermi level at mid-gap in the material that each member names", "methods_and_checks": [{"for": ["25%: a dangling bond on Ge, backed by two Si and one Ge, with Si₀.₇₅Ge₀.₂₅"], "about": "Plane-wave PAW DFT, with waves that fade out about a cutoff of 510 eV and end at 561, the one k-point (¼, ¼, ¼) and 0.01 eV of Gaussian smearing. The meta-GGA r²SCAN and the screened hybrid HSE06 each relaxed all the atoms, at a fixed lattice. The learned potential PET-MAD proposed the forms. Each defect is in its lowest held charge, and a group such as OH is whole unless a note says otherwise. A layer's band edges are calculated apart, in the same functional on a k-mesh, and lined up by the potential at its inner atoms. They are the bulk material's, and lack a thin layer's confinement, though a monolayer's are those of the lone sheet. A crystal's have r²SCAN's shift from spin–orbit coupling, which nothing else has, and a glass's lie in the tails of its bands. Against 10 measured activation energies of H₂'s reaction with dangling bonds and of the H's loss, with zero-point terms, HSE06 was 0.35 eV off on average (16% of their size). That missed our marks, but beat predicting no change between like cases. The others' mean misses were: HISS 0.36 eV (17%), r²SCAN 0.39 eV (18%). At the Si and Ge of a channel, its barriers counted from H₂ in the gas were on average 0.33 eV too low (21%), and its energies to free an H atom 0.48 eV too high (18%). Some of the measured barriers count from H₂ dissolved in the oxide, which could move that first error by 0.1 eV (6%) either way. Those are all in Si, SiGe, SiC or SiO₂, and no other material's, passivant's or step's energy was checked. r²SCAN's anharmonic X–H stretches were on average 2.6% from 12 measured ones, some of them on free surfaces. That failed our check, as it did no better between like cases than predicting no change. Against 10 measured levels of dangling bonds at Si and SiC under SiO₂, HSE06 was 0.58 eV off on average (28% of the gap). That failed our check, as it did no better between like cases than predicting no change. On Si its +1/0 levels were on average 0.31 eV too low (28%), and its 0/−1 levels 0.13 eV too high (12%). On SiC those of a C adatom over a second-layer C, which may not be the measured centre, were 2.01 eV too high (62%). Against 46 measured levels of main-group defects in bulk crystals, placed in the middle of such stacks' channels, HSE06 gave a value for 43, and was 0.13 eV off on average (7% of the gap). That missed our marks, but beat predicting no change between like cases. Against 24 measured levels of transition metals placed likewise, HSE06 was 0.18 eV off on average (13% of the gap). That passed our check. Against 9 measured levels in insulators, which are less surely assigned, HSE06 gave a value for 7, and was 0.54 eV off on average (8% of the insulator's calculated gap), mostly too low. That missed our marks, but beat predicting no change between like cases. Against 36 measured valence offsets at insulators, HSE06 was 0.73 eV off on average (36% of their size), mostly too low. That missed our marks, but beat predicting no change between like cases. HSE06's isotropic hyperfine couplings were a median of 22% from 9 measured ones. That missed our marks, but beat predicting no change between like cases. On SiO₂ on relaxed Si₀.₇₅Ge₀.₂₅(001): The alloy's order has two planes of pure Si and two of half Ge in turn, which a trend with depth will follow."}, {"for": ["50%: a dangling bond on Ge, backed by two Si and one Ge, with Si₀.₅Ge₀.₅"], "about": "Plane-wave PAW DFT, with waves that fade out about a cutoff of 510 eV and end at 561, the one k-point (¼, ¼, ¼) and 0.01 eV of Gaussian smearing. The meta-GGA r²SCAN and the screened hybrid HSE06 each relaxed all the atoms, at a fixed lattice. The learned potential PET-MAD proposed the forms. Each defect is in its lowest held charge, and a group such as OH is whole unless a note says otherwise. A layer's band edges are calculated apart, in the same functional on a k-mesh, and lined up by the potential at its inner atoms. They are the bulk material's, and lack a thin layer's confinement, though a monolayer's are those of the lone sheet. A crystal's have r²SCAN's shift from spin–orbit coupling, which nothing else has, and a glass's lie in the tails of its bands. Against 10 measured activation energies of H₂'s reaction with dangling bonds and of the H's loss, with zero-point terms, HSE06 was 0.35 eV off on average (16% of their size). That missed our marks, but beat predicting no change between like cases. The others' mean misses were: HISS 0.36 eV (17%), r²SCAN 0.39 eV (18%). At the Si and Ge of a channel, its barriers counted from H₂ in the gas were on average 0.33 eV too low (21%), and its energies to free an H atom 0.48 eV too high (18%). Some of the measured barriers count from H₂ dissolved in the oxide, which could move that first error by 0.1 eV (6%) either way. Those are all in Si, SiGe, SiC or SiO₂, and no other material's, passivant's or step's energy was checked. r²SCAN's anharmonic X–H stretches were on average 2.6% from 12 measured ones, some of them on free surfaces. That failed our check, as it did no better between like cases than predicting no change. Against 10 measured levels of dangling bonds at Si and SiC under SiO₂, HSE06 was 0.58 eV off on average (28% of the gap). That failed our check, as it did no better between like cases than predicting no change. On Si its +1/0 levels were on average 0.31 eV too low (28%), and its 0/−1 levels 0.13 eV too high (12%). On SiC those of a C adatom over a second-layer C, which may not be the measured centre, were 2.01 eV too high (62%). Against 46 measured levels of main-group defects in bulk crystals, placed in the middle of such stacks' channels, HSE06 gave a value for 43, and was 0.13 eV off on average (7% of the gap). That missed our marks, but beat predicting no change between like cases. Against 24 measured levels of transition metals placed likewise, HSE06 was 0.18 eV off on average (13% of the gap). That passed our check. Against 9 measured levels in insulators, which are less surely assigned, HSE06 gave a value for 7, and was 0.54 eV off on average (8% of the insulator's calculated gap), mostly too low. That missed our marks, but beat predicting no change between like cases. Against 36 measured valence offsets at insulators, HSE06 was 0.73 eV off on average (36% of their size), mostly too low. That missed our marks, but beat predicting no change between like cases. HSE06's isotropic hyperfine couplings were a median of 22% from 9 measured ones. That missed our marks, but beat predicting no change between like cases. For SiO₂ on relaxed Si₀.₅Ge₀.₅(001), the HSE06 barrier for electrons from Si₀.₅Ge₀.₅ into amorphous SiO₂, as a mean over its interfaces, is 0.82 eV (27%) under one laboratory's measurement. "}, {"for": ["75%: a dangling bond on Ge, backed by two Si and one Ge, with Si₀.₂₅Ge₀.₇₅"], "about": "Plane-wave PAW DFT, with waves that fade out about a cutoff of 510 eV and end at 561, the one k-point (¼, ¼, ¼) and 0.01 eV of Gaussian smearing. The meta-GGA r²SCAN and the screened hybrid HSE06 each relaxed all the atoms, at a fixed lattice. The learned potential PET-MAD proposed the forms. Each defect is in its lowest held charge, and a group such as OH is whole unless a note says otherwise. A layer's band edges are calculated apart, in the same functional on a k-mesh, and lined up by the potential at its inner atoms. They are the bulk material's, and lack a thin layer's confinement, though a monolayer's are those of the lone sheet. A crystal's have r²SCAN's shift from spin–orbit coupling, which nothing else has, and a glass's lie in the tails of its bands. Against 10 measured activation energies of H₂'s reaction with dangling bonds and of the H's loss, with zero-point terms, HSE06 was 0.35 eV off on average (16% of their size). That missed our marks, but beat predicting no change between like cases. The others' mean misses were: HISS 0.36 eV (17%), r²SCAN 0.39 eV (18%). At the Si and Ge of a channel, its barriers counted from H₂ in the gas were on average 0.33 eV too low (21%), and its energies to free an H atom 0.48 eV too high (18%). Some of the measured barriers count from H₂ dissolved in the oxide, which could move that first error by 0.1 eV (6%) either way. Those are all in Si, SiGe, SiC or SiO₂, and no other material's, passivant's or step's energy was checked. r²SCAN's anharmonic X–H stretches were on average 2.6% from 12 measured ones, some of them on free surfaces. That failed our check, as it did no better between like cases than predicting no change. Against 10 measured levels of dangling bonds at Si and SiC under SiO₂, HSE06 was 0.58 eV off on average (28% of the gap). That failed our check, as it did no better between like cases than predicting no change. On Si its +1/0 levels were on average 0.31 eV too low (28%), and its 0/−1 levels 0.13 eV too high (12%). On SiC those of a C adatom over a second-layer C, which may not be the measured centre, were 2.01 eV too high (62%). Against 46 measured levels of main-group defects in bulk crystals, placed in the middle of such stacks' channels, HSE06 gave a value for 43, and was 0.13 eV off on average (7% of the gap). That missed our marks, but beat predicting no change between like cases. Against 24 measured levels of transition metals placed likewise, HSE06 was 0.18 eV off on average (13% of the gap). That passed our check. Against 9 measured levels in insulators, which are less surely assigned, HSE06 gave a value for 7, and was 0.54 eV off on average (8% of the insulator's calculated gap), mostly too low. That missed our marks, but beat predicting no change between like cases. Against 36 measured valence offsets at insulators, HSE06 was 0.73 eV off on average (36% of their size), mostly too low. That missed our marks, but beat predicting no change between like cases. HSE06's isotropic hyperfine couplings were a median of 22% from 9 measured ones. That missed our marks, but beat predicting no change between like cases. For SiO₂ on relaxed Si₀.₂₅Ge₀.₇₅(001), the HSE06 barrier for electrons from Si₀.₂₅Ge₀.₇₅ into amorphous SiO₂, as a mean over its interfaces, is 0.81 eV (26%) under one laboratory's measurement. On SiO₂ on relaxed Si₀.₂₅Ge₀.₇₅(001): The alloy's order has two planes of pure Ge and two of half Ge in turn, which a trend with depth will follow."}], "members": [{"member": "25%: a dangling bond on Ge, backed by two Si and one Ge, with Si₀.₇₅Ge₀.₂₅", "note": "At mid-gap HSE06 has the charge −1 when bare, and 0 with the passivant. The stack was built round an H atom at this site, so a larger passivant may have less room than one that was there as the insulator grew. Bare: In r²SCAN the search found a lower electronic state for charge +1, whose energy is given without a relaxation of its own.", "HSE06": 3.26, "HISS": 3.35, "r²SCAN": 3.36}, {"member": "50%: a dangling bond on Ge, backed by two Si and one Ge, with Si₀.₅Ge₀.₅", "note": "At mid-gap HSE06 has the charge −1 when bare, and 0 with the passivant. The stack was built round an H atom at this site, so a larger passivant may have less room than one that was there as the insulator grew.", "HSE06": 3.18, "HISS": 3.41, "r²SCAN": 3.29}, {"member": "75%: a dangling bond on Ge, backed by two Si and one Ge, with Si₀.₂₅Ge₀.₇₅", "note": "At mid-gap HSE06 has the charge −1 when bare, and 0 with the passivant. The stack was built round an H atom at this site, so a larger passivant may have less room than one that was there as the insulator grew.", "HSE06": 3.21, "HISS": 3.41, "r²SCAN": 3.35}], "agreement": {"margin": 0.05, "all methods": {"on_each_member's_sign": {"agree": 3, "disagree": 0}, "on_each_pair's_order": {"agree": 0, "disagree": 1, "too_close_to_tell": 2}}, "HISS against HSE06": {"on_each_member's_sign": {"agree": 3, "disagree": 0}, "on_each_pair's_order": {"agree": 0, "disagree": 1, "too_close_to_tell": 2}, "mean_difference": 0.173, "mean_absolute_difference_as_percent_of_the_mean_size": 5.4, "mean_absolute_difference_in_changes_between_members_as_percent_of_their_mean_size": 175.0}, "r²SCAN against HSE06": {"on_each_member's_sign": {"agree": 3, "disagree": 0}, "on_each_pair's_order": {"agree": 1, "disagree": 0, "too_close_to_tell": 2}, "mean_difference": 0.117, "mean_absolute_difference_as_percent_of_the_mean_size": 3.6, "mean_absolute_difference_in_changes_between_members_as_percent_of_their_mean_size": 50.0}}}, {"quantity": "the energy that passivation takes up, in eV, with atoms exchanged with their elements and the Fermi level at mid-gap in the material that each member names", "methods_and_checks": [{"for": ["25%: a dangling bond on Ge, backed by two Si and one Ge, with Si₀.₇₅Ge₀.₂₅"], "about": "Plane-wave PAW DFT, with waves that fade out about a cutoff of 510 eV and end at 561, the one k-point (¼, ¼, ¼) and 0.01 eV of Gaussian smearing. The meta-GGA r²SCAN and the screened hybrid HSE06 each relaxed all the atoms, at a fixed lattice. The learned potential PET-MAD proposed the forms. Each defect is in its lowest held charge, and a group such as OH is whole unless a note says otherwise. A layer's band edges are calculated apart, in the same functional on a k-mesh, and lined up by the potential at its inner atoms. They are the bulk material's, and lack a thin layer's confinement, though a monolayer's are those of the lone sheet. A crystal's have r²SCAN's shift from spin–orbit coupling, which nothing else has, and a glass's lie in the tails of its bands. Against 10 measured activation energies of H₂'s reaction with dangling bonds and of the H's loss, with zero-point terms, HSE06 was 0.35 eV off on average (16% of their size). That missed our marks, but beat predicting no change between like cases. The others' mean misses were: HISS 0.36 eV (17%), r²SCAN 0.39 eV (18%). At the Si and Ge of a channel, its barriers counted from H₂ in the gas were on average 0.33 eV too low (21%), and its energies to free an H atom 0.48 eV too high (18%). Some of the measured barriers count from H₂ dissolved in the oxide, which could move that first error by 0.1 eV (6%) either way. Those are all in Si, SiGe, SiC or SiO₂, and no other material's, passivant's or step's energy was checked. r²SCAN's anharmonic X–H stretches were on average 2.6% from 12 measured ones, some of them on free surfaces. That failed our check, as it did no better between like cases than predicting no change. Against 10 measured levels of dangling bonds at Si and SiC under SiO₂, HSE06 was 0.58 eV off on average (28% of the gap). That failed our check, as it did no better between like cases than predicting no change. On Si its +1/0 levels were on average 0.31 eV too low (28%), and its 0/−1 levels 0.13 eV too high (12%). On SiC those of a C adatom over a second-layer C, which may not be the measured centre, were 2.01 eV too high (62%). Against 46 measured levels of main-group defects in bulk crystals, placed in the middle of such stacks' channels, HSE06 gave a value for 43, and was 0.13 eV off on average (7% of the gap). That missed our marks, but beat predicting no change between like cases. Against 24 measured levels of transition metals placed likewise, HSE06 was 0.18 eV off on average (13% of the gap). That passed our check. Against 9 measured levels in insulators, which are less surely assigned, HSE06 gave a value for 7, and was 0.54 eV off on average (8% of the insulator's calculated gap), mostly too low. That missed our marks, but beat predicting no change between like cases. Against 36 measured valence offsets at insulators, HSE06 was 0.73 eV off on average (36% of their size), mostly too low. That missed our marks, but beat predicting no change between like cases. HSE06's isotropic hyperfine couplings were a median of 22% from 9 measured ones. That missed our marks, but beat predicting no change between like cases. On SiO₂ on relaxed Si₀.₇₅Ge₀.₂₅(001): The alloy's order has two planes of pure Si and two of half Ge in turn, which a trend with depth will follow."}, {"for": ["50%: a dangling bond on Ge, backed by two Si and one Ge, with Si₀.₅Ge₀.₅"], "about": "Plane-wave PAW DFT, with waves that fade out about a cutoff of 510 eV and end at 561, the one k-point (¼, ¼, ¼) and 0.01 eV of Gaussian smearing. The meta-GGA r²SCAN and the screened hybrid HSE06 each relaxed all the atoms, at a fixed lattice. The learned potential PET-MAD proposed the forms. Each defect is in its lowest held charge, and a group such as OH is whole unless a note says otherwise. A layer's band edges are calculated apart, in the same functional on a k-mesh, and lined up by the potential at its inner atoms. They are the bulk material's, and lack a thin layer's confinement, though a monolayer's are those of the lone sheet. A crystal's have r²SCAN's shift from spin–orbit coupling, which nothing else has, and a glass's lie in the tails of its bands. Against 10 measured activation energies of H₂'s reaction with dangling bonds and of the H's loss, with zero-point terms, HSE06 was 0.35 eV off on average (16% of their size). That missed our marks, but beat predicting no change between like cases. The others' mean misses were: HISS 0.36 eV (17%), r²SCAN 0.39 eV (18%). At the Si and Ge of a channel, its barriers counted from H₂ in the gas were on average 0.33 eV too low (21%), and its energies to free an H atom 0.48 eV too high (18%). Some of the measured barriers count from H₂ dissolved in the oxide, which could move that first error by 0.1 eV (6%) either way. Those are all in Si, SiGe, SiC or SiO₂, and no other material's, passivant's or step's energy was checked. r²SCAN's anharmonic X–H stretches were on average 2.6% from 12 measured ones, some of them on free surfaces. That failed our check, as it did no better between like cases than predicting no change. Against 10 measured levels of dangling bonds at Si and SiC under SiO₂, HSE06 was 0.58 eV off on average (28% of the gap). That failed our check, as it did no better between like cases than predicting no change. On Si its +1/0 levels were on average 0.31 eV too low (28%), and its 0/−1 levels 0.13 eV too high (12%). On SiC those of a C adatom over a second-layer C, which may not be the measured centre, were 2.01 eV too high (62%). Against 46 measured levels of main-group defects in bulk crystals, placed in the middle of such stacks' channels, HSE06 gave a value for 43, and was 0.13 eV off on average (7% of the gap). That missed our marks, but beat predicting no change between like cases. Against 24 measured levels of transition metals placed likewise, HSE06 was 0.18 eV off on average (13% of the gap). That passed our check. Against 9 measured levels in insulators, which are less surely assigned, HSE06 gave a value for 7, and was 0.54 eV off on average (8% of the insulator's calculated gap), mostly too low. That missed our marks, but beat predicting no change between like cases. Against 36 measured valence offsets at insulators, HSE06 was 0.73 eV off on average (36% of their size), mostly too low. That missed our marks, but beat predicting no change between like cases. HSE06's isotropic hyperfine couplings were a median of 22% from 9 measured ones. That missed our marks, but beat predicting no change between like cases. For SiO₂ on relaxed Si₀.₅Ge₀.₅(001), the HSE06 barrier for electrons from Si₀.₅Ge₀.₅ into amorphous SiO₂, as a mean over its interfaces, is 0.82 eV (27%) under one laboratory's measurement. "}, {"for": ["75%: a dangling bond on Ge, backed by two Si and one Ge, with Si₀.₂₅Ge₀.₇₅"], "about": "Plane-wave PAW DFT, with waves that fade out about a cutoff of 510 eV and end at 561, the one k-point (¼, ¼, ¼) and 0.01 eV of Gaussian smearing. The meta-GGA r²SCAN and the screened hybrid HSE06 each relaxed all the atoms, at a fixed lattice. The learned potential PET-MAD proposed the forms. Each defect is in its lowest held charge, and a group such as OH is whole unless a note says otherwise. A layer's band edges are calculated apart, in the same functional on a k-mesh, and lined up by the potential at its inner atoms. They are the bulk material's, and lack a thin layer's confinement, though a monolayer's are those of the lone sheet. A crystal's have r²SCAN's shift from spin–orbit coupling, which nothing else has, and a glass's lie in the tails of its bands. Against 10 measured activation energies of H₂'s reaction with dangling bonds and of the H's loss, with zero-point terms, HSE06 was 0.35 eV off on average (16% of their size). That missed our marks, but beat predicting no change between like cases. The others' mean misses were: HISS 0.36 eV (17%), r²SCAN 0.39 eV (18%). At the Si and Ge of a channel, its barriers counted from H₂ in the gas were on average 0.33 eV too low (21%), and its energies to free an H atom 0.48 eV too high (18%). Some of the measured barriers count from H₂ dissolved in the oxide, which could move that first error by 0.1 eV (6%) either way. Those are all in Si, SiGe, SiC or SiO₂, and no other material's, passivant's or step's energy was checked. r²SCAN's anharmonic X–H stretches were on average 2.6% from 12 measured ones, some of them on free surfaces. That failed our check, as it did no better between like cases than predicting no change. Against 10 measured levels of dangling bonds at Si and SiC under SiO₂, HSE06 was 0.58 eV off on average (28% of the gap). That failed our check, as it did no better between like cases than predicting no change. On Si its +1/0 levels were on average 0.31 eV too low (28%), and its 0/−1 levels 0.13 eV too high (12%). On SiC those of a C adatom over a second-layer C, which may not be the measured centre, were 2.01 eV too high (62%). Against 46 measured levels of main-group defects in bulk crystals, placed in the middle of such stacks' channels, HSE06 gave a value for 43, and was 0.13 eV off on average (7% of the gap). That missed our marks, but beat predicting no change between like cases. Against 24 measured levels of transition metals placed likewise, HSE06 was 0.18 eV off on average (13% of the gap). That passed our check. Against 9 measured levels in insulators, which are less surely assigned, HSE06 gave a value for 7, and was 0.54 eV off on average (8% of the insulator's calculated gap), mostly too low. That missed our marks, but beat predicting no change between like cases. Against 36 measured valence offsets at insulators, HSE06 was 0.73 eV off on average (36% of their size), mostly too low. That missed our marks, but beat predicting no change between like cases. HSE06's isotropic hyperfine couplings were a median of 22% from 9 measured ones. That missed our marks, but beat predicting no change between like cases. For SiO₂ on relaxed Si₀.₂₅Ge₀.₇₅(001), the HSE06 barrier for electrons from Si₀.₂₅Ge₀.₇₅ into amorphous SiO₂, as a mean over its interfaces, is 0.81 eV (26%) under one laboratory's measurement. On SiO₂ on relaxed Si₀.₂₅Ge₀.₇₅(001): The alloy's order has two planes of pure Ge and two of half Ge in turn, which a trend with depth will follow."}], "members": [{"member": "25%: a dangling bond on Ge, backed by two Si and one Ge, with Si₀.₇₅Ge₀.₂₅", "note": "At mid-gap HSE06 has the charge −1 when bare, and 0 with the passivant. The stack was built round an H atom at this site, so a larger passivant may have less room than one that was there as the insulator grew. Bare: In r²SCAN the search found a lower electronic state for charge +1, whose energy is given without a relaxation of its own.", "HSE06": -1.95, "HISS": -2.14, "r²SCAN": -2.06}, {"member": "50%: a dangling bond on Ge, backed by two Si and one Ge, with Si₀.₅Ge₀.₅", "note": "At mid-gap HSE06 has the charge −1 when bare, and 0 with the passivant. The stack was built round an H atom at this site, so a larger passivant may have less room than one that was there as the insulator grew.", "HSE06": -1.88, "HISS": -2.2, "r²SCAN": -2.0}, {"member": "75%: a dangling bond on Ge, backed by two Si and one Ge, with Si₀.₂₅Ge₀.₇₅", "note": "At mid-gap HSE06 has the charge −1 when bare, and 0 with the passivant. The stack was built round an H atom at this site, so a larger passivant may have less room than one that was there as the insulator grew.", "HSE06": -1.91, "HISS": -2.2, "r²SCAN": -2.05}], "agreement": {"margin": 0.05, "all methods": {"on_each_member's_sign": {"agree": 3, "disagree": 0}, "on_each_pair's_order": {"agree": 0, "disagree": 1, "too_close_to_tell": 2}}, "HISS against HSE06": {"on_each_member's_sign": {"agree": 3, "disagree": 0}, "on_each_pair's_order": {"agree": 0, "disagree": 1, "too_close_to_tell": 2}, "mean_difference": -0.267, "mean_absolute_difference_as_percent_of_the_mean_size": 13.9, "mean_absolute_difference_in_changes_between_members_as_percent_of_their_mean_size": null}, "r²SCAN against HSE06": {"on_each_member's_sign": {"agree": 3, "disagree": 0}, "on_each_pair's_order": {"agree": 1, "disagree": 0, "too_close_to_tell": 2}, "mean_difference": -0.123, "mean_absolute_difference_as_percent_of_the_mean_size": 6.4, "mean_absolute_difference_in_changes_between_members_as_percent_of_their_mean_size": null}}}]}